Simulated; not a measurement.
{"formula": "CsGeB3O7", "space_group": "Pna2_1", "property": "spin–orbit splittings at the band edges", "method": {"name": "r²SCAN with spin–orbit coupling", "program": "dft", "known_error": "In our tests on 11 semiconductors with no atom heavier than tellurium, r²SCAN's split-off energies were typically 5% under the measured ones (in Carrier and Wei, arXiv:cond-mat/0403409), while its gaps are usually too narrow, and its spin splittings have had only one test against measurement (Sakano et al., arXiv:1205.3005)."}, "notes": ["The bands, and so the gap, were made self-consistent with spin–orbit coupling, with no atom moved.", "The remaining notes are on the crystal's structure and ground state.", "The gap in r²SCAN is typically 20 to 30% too narrow, by our tests."], "values": {"r²SCAN_gap_without_the_coupling_eV": 5.52, "r²SCAN_gap_with_the_coupling_eV": 5.52, "valence_top_at": "Γ", "conduction_bottom_at": "Γ", "valence_spin_splitting_meV": 0, "valence_spin_splitting_coefficient_α_eV_Å": "under 0.05", "conduction_spin_splitting_meV": 0, "conduction_spin_splitting_coefficient_α_eV_Å": "under 0.05"}, "measured": ["Measured: band gap 5.76 eV."], "structure": {"cell": {"a": 9.58, "b": 9.855, "c": 7.018}, "sites": [["Cs", "4a", 0.0035, 0.1723, 0], ["Ge", "4a", 0.2275, 0.3891, 0.4876], ["B", "4a", 0.0411, 0.718, 0.9531], ["B", "4a", 0.1517, 0.5644, 0.1919], ["B", "4a", 0.1733, 0.509, 0.8612], ["O", "4a", 0.0744, 0.6741, 0.1477], ["O", "4a", 0.0932, 0.6159, 0.8129], ["O", "4a", 0.1043, 0.8507, 0.9147], ["O", "4a", 0.1095, 0.2625, 0.4307], ["O", "4a", 0.1856, 0.5459, 0.3802], ["O", "4a", 0.1997, 0.4767, 0.0523], ["O", "4a", 0.2356, 0.4222, 0.7346]], "relaxed_in": "r²SCAN", "starting_structure": "a measured one from the Crystallography Open Database"}, "ground_state": {"method": "r²SCAN", "program": "dft", "energy_above_hull_meV_per_atom": 0, "magnetic_order": "none"}, "notes_on_the_results": {"notes": ["Without the coupling, neither edge is a threefold level that lies clear of the other bands, so no split-off energy is given.", "Spins at the valence edge: the band's two branches lie within 1 meV of each other. Near Γ they have no splitting that is linear in k, or one with a coefficient under 0.05 eV Å.", "Spins at the conduction edge: the band's two branches lie within 1 meV of each other. Near Γ they have no splitting that is linear in k, or one with a coefficient under 0.05 eV Å."]}, "run_times": {"this_property": ["r²SCAN+SOC single point with band energies (48 atoms, 16 k-points, with a search for the band edges over many further k-points): 6.0 min on 16 vCPUs (Intel Xeon)."]}}